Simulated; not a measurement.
{"formula": "C6H7ClINO4", "space_group": "P-1", "property": "refractive index and optical absorption", "method": {"name": "r²SCAN+rVV10 by independent particles, moved to HSE06's gap, without excitons, local fields, phonons or spin–orbit coupling", "program": "dft", "known_error": "In our tests on three crystals of molecules or rare-gas atoms the refractive index was 6 to 9% too high, partly because their relaxed cells are denser than the measured ones."}, "notes": ["Local fields, which are strong in a molecule or a molecular ion, would lower the index most along its bonds, and can halve the birefringence, though they hardly changed a carbonate's. If p, d or f levels of I form a band edge, spin–orbit coupling mixes them, which can brighten a weak or forbidden transition, though not one that parity forbids, and can shrink the spread between polarisations.", "The onsets rest on HSE06's gap, which is too narrow in such crystals, and leave out excitons, which lower a real edge and so take back much of that error, or reverse it. In our two tests, that gap lay 0.3 and 0.4 eV above the measured edge of absorption.", "Coordinates of k are in the reciprocal axes of the conventional cell.", "The remaining notes are on the crystal's structure and ground state.", "In a crystal of molecules, the gap in r²SCAN+rVV10 was typically 35 to 45% narrower than by G₀W₀ in our tests.", "With spin–orbit coupling a gap in r²SCAN+rVV10 is usually too narrow, so it needn't be nearer the real one than the gap without."], "caution": "Some of these results are doubtful; see the notes after them.", "structure": {"cell": {"a": 4.871, "b": 7.182, "c": 13.377, "alpha": 87.95, "beta": 87.64, "gamma": 74.18}, "sites": [["C", "2i", 0.0201, 0.2565, 0.2025], ["C", "2i", 0.0385, 0.873, 0.7265], ["C", "2i", 0.0563, 0.1295, 0.3698], ["C", "2i", 0.1701, 0.3877, 0.2241], ["C", "2i", 0.206, 0.2606, 0.3927], ["C", "2i", 0.2651, 0.3896, 0.3205], ["H", "2i", 0.0107, 0.0283, 0.4254], ["H", "2i", 0.0893, 0.2401, 0.0486], ["H", "2i", 0.1553, 0.9751, 0.745], ["H", "2i", 0.1666, 0.8577, 0.9079], ["H", "2i", 0.223, 0.6168, 0.9184], ["H", "2i", 0.2073, 0.4908, 0.1676], ["H", "2i", 0.3805, 0.4924, 0.3384], ["O", "2i", 0.2016, 0.8259, 0.0951], ["O", "2i", 0.3289, 0.3381, 0.9585], ["O", "2i", 0.4294, 0.0214, 0.8937], ["O", "2i", 0.4395, 0.289, 0.7859], ["N", "2i", 0.0774, 0.7456, 0.8994], ["I", "2i", 0.3306, 0.2677, 0.5403], ["Cl", "2i", 0.5002, 0.204, 0.884]], "relaxed_in": "r²SCAN+rVV10", "starting_structure": "a measured one from the Crystallography Open Database"}, "values": {"refractive_index_at_long_wavelengths": 1.78, "electronic_permittivity": 3.18, "refractive_index_at_589_nm": 1.82, "refractive_index_at_589_nm_by_polarisation": {"at 45° from a": 1.63, "at 28° from b": 1.85, "at 18° from c": 1.98}, "birefringence_at_long_wavelengths": 0.317, "birefringence_at_589_nm": 0.355, "abbe_number": 27, "onset_of_direct_absorption_at_1_per_μm_eV": 4.7, "onset_above_band_gap_eV": 0.11, "onset_of_direct_absorption_at_10_per_μm_eV": 4.76, "direct_absorption_at_589_nm_per_μm": 0, "efficiency_of_an_ideal_solar_cell_0.5_μm_thick_by_direct_absorption_percent": 0.0}, "ground_state": {"method": "r²SCAN+rVV10", "program": "dft", "energy_above_hull_meV_per_atom": 599, "magnetic_order": "none"}, "notes_on_the_results": {"notes": ["Every transition is moved up by 0.78 eV, which makes the least direct gap 4.70 eV, as in HSE06. The band gap in HSE06 is 4.59 eV, and without phonons nothing is absorbed between the two.", "The transition across r²SCAN+rVV10's least direct gap, at a point near k = (0.12, 0.08, 0.24), is weak: its Kane energy 2|p|²/m is 0.28 eV, as a mean over polarisations. The first transition at that point whose mean Kane energy is 1 eV or more lies 0.52 eV higher. But absorption is strong just above that gap, so the transition across the least direct gap doesn't describe the edge.", "Some polarisation reaches 1 per μm at 4.70 eV, and at 4.85 eV all of them do, a spread of 0.14 eV. The first polarisation lies at 47° from a and the last at 42° from a, 87° apart.", "Up to 12 eV, the mean ε₂, smoothed by 0.1 eV, has 5 peaks, of which the lowest in energy and the most prominent are 3.5 at 5.1 eV, 3.5 at 6.1 eV, 3.7 at 8.3 eV and 3.0 at 9.6 eV.", "Spin–orbit coupling, which is left out, narrows the least direct gap by 0.14 eV, and may move the onsets by as much.", "The remaining notes are on the crystal's structure and ground state.", "Its volume ends 6% smaller than in the measured structure from which it began. The calculation leaves out thermal and zero-point expansion."]}, "run_times": {"this_property": ["HSE06 single point with band energies (40 atoms, 16 k-points, bands at 7 k-points): 46 s on 16 vCPUs (Intel Xeon).", "r²SCAN+rVV10 single point with independent-particle optics (40 atoms, 40 k-points, 188 bands, k·p interpolation between the k-points): 33 s on 16 vCPUs (Intel Xeon).", "r²SCAN+rVV10 single point with independent-particle optics (40 atoms, 40 k-points, 1 k-point for the optics, 64 empty bands): 45 s on 16 vCPUs (Intel Xeon).", "Together these used 33 vCPU-minutes."]}}